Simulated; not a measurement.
{"material": "amorphous SiO₂/largely crystalline HfO₂ with an oxide layer of Tl", "family": "dipole layers between amorphous silica and largely crystalline hafnia", "design": {"dopant": "Tl", "codopant": null, "share": 50}, "added_cations_1e14_per_cm2": {"Tl": 7.26}, "method": "Learned potentials made this structure. NEP89 quenched the two films, and PET-MAD relaxed them, and then, with every mass set to 25 u, melted the middle of the stack at 5000 K, held it at 3200 K for 4.5 ps, cooled it to 1400 K in 9 ps and then to 100 K, and relaxed it. r²SCAN at 500 eV (PAW, Γ point, dipole correction) then relaxed it for up to 12 steps, towards 0.12 eV/Å. Atoms tagged 0 stayed where the potentials put them, and those tagged 2 moved as one body. The undoped stacks' and crystalline oxides' values were calculated beforehand in the DFT code, with the same PAW files. A threshold shift is the vacuum step of a blank, which is the same stack with a layer of HfO₂, less this stack's.", "check_against_measurements": "This method missed its check: for six elements, differences between mean shifts were 0.32 V off, where 0.25 was allowed and predicting no change gives 0.44. That supports a large change's direction, and not its size. The other quantities are unchecked. No measured shift was compared for Tl.", "limits": "There is no silicon channel, gate metal or fixed charge, and the layer was put at the interface by hand. The potentials have no explicit long-range electrostatics. PET-MAD's energies favour large dipoles more than r²SCAN's do, so it probably exaggerates differences between layers. The slab's free faces can set its gap. The melt's height is fixed by an assumed volume for each oxide, which the added thickness mostly repeats.", "note": "This is one small glass. Its step scatters from glass to glass by 0.6 to 1.2 V, depending on the layer, so only the mean of many is a prediction. A state's shares are as the DFT code divides it among the atoms, and another division would give other shares.", "zero_of_the_shifts": "The blank only adds HfO₂ to HfO₂, which should shift nothing, yet its vacuum step lies 0.26 ± 0.05 V from that of the stack with no layer, for an unknown cause. So the zero of these shifts is unsure by about that much, and those from the blank were mostly more negative than the measured ones.", "threshold_shift_of_all_cells_V": {"mean": -1.111, "standard_error": 0.082, "cells": 122, "mean_from_the_stack_with_no_layer": -0.859}, "r2SCAN": {"vacuum_step_hafnia_less_silica_eV": -1.187, "slab_gap_eV": 3.624, "highest_filled_state_shares": {"O": 0.58, "Si": 0.0, "Hf": 0.04, "Tl": 0.38}, "lowest_empty_state_shares": {"O": 0.31, "Si": 0.01, "Hf": 0.02, "Tl": 0.65}, "threshold_shift_V": -0.638, "largest_force_left_eV_per_angstrom": 0.107, "dopants": {"Tl": {"effective_coordination_number": 3.22, "oxygen_bond_angstrom": 2.645, "share_of_its_oxygens_on_Si": 0.45, "share_of_its_oxygens_on_Hf": 0.55}}, "Si_O_Si_bridges": 48, "oxygens_on_one_Si": 2, "O_O_bonds": 0}, "structure_from_the_learned_potentials": {"cell_angstrom": [10.5, 10.5, 29.0], "elements": "O Si O O O O O O Si Si O O O Si O O O Si O O Si O O O Si Si O Si Si Si Si O O O O O O Si Si O Si O Si O O O O O Si Si O O O Si O O O Si O O Si O Si O O Si Si O O O O O Hf O O O Hf O O O O O O O O O Hf O Hf O O O O O O O Hf O O O O O Hf O Hf O O O Hf O Hf Hf Hf O O O Hf O Hf Hf O O O Hf Hf O Hf O Hf O O Hf O O O Hf O Hf Hf Hf O Hf O O Tl Tl Tl O Tl Tl Tl O Tl O Tl O", "tags": "110000110001111101010001101100011000100010010101110001001001010101101000212111222211222212122122111221111212222212121111211221222122111112122111111111111111", "positions_angstrom": [[9.538, 6.651, 11.699], [0.766, 1.181, 9.196], [7.84, 9.416, 5.611], [8.157, 5.403, 7.401], [1.144, 0.239, 5.858], [3.814, 4.537, 5.599], [7.404, 9.147, 10.134], [6.802, 1.028, 9.642], [5.002, 1.686, 6.134], [2.759, 5.348, 6.561], [5.724, 2.92, 5.388], [4.663, 1.632, 12.005], [4.82, 10.038, 10.177], [4.523, 0.013, 11.727], [7.701, 4.69, 11.791], [5.755, 6.827, 12.303], [7.448, 3.324, 8.909], [9.239, 5.083, 11.341], [1.737, 1.59, 7.98], [3.023, 10.144, 12.222], [8.158, 5.497, 5.773], [0.932, 2.723, 5.66], [3.029, 6.828, 5.98], [9.403, 4.904, 9.73], [8.343, 7.844, 10.873], [9.995, 9.21, 8.664], [9.742, 8.474, 10.092], [1.128, 3.04, 11.466], [6.322, 9.556, 6.177], [4.019, 7.942, 6.596], [8.679, 4.283, 8.451], [5.236, 5.611, 9.949], [0.039, 4.178, 11.928], [1.177, 5.092, 6.46], [6.14, 9.698, 7.795], [0.122, 8.522, 5.615], [1.144, 1.676, 12.41], [4.744, 5.787, 8.458], [5.435, 4.437, 5.842], [9.903, 0.354, 8.713], [6.286, 5.615, 11.271], [5.652, 0.36, 5.517], [0.051, 3.935, 6.238], [5.229, 4.337, 12.052], [9.838, 3.474, 7.633], [4.915, 2.965, 9.858], [8.956, 8.503, 7.651], [1.477, 0.174, 10.262], [1.486, 0.112, 11.912], [6.148, 2.379, 9.01], [4.578, 7.365, 8.032], [5.369, 8.294, 5.764], [9.338, 4.465, 5.284], [6.321, 8.206, 12.969], [8.583, 6.984, 5.373], [2.973, 9.179, 6.505], [0.491, 2.529, 10.048], [1.333, 9.26, 6.462], [5.412, 1.902, 7.679], [2.722, 3.467, 11.393], [9.041, 8.372, 6.029], [5.558, 9.62, 12.605], [1.845, 1.586, 6.36], [7.634, 6.128, 16.457], [5.596, 4.886, 7.404], [4.368, 3.148, 11.374], [6.269, 9.989, 9.388], [3.397, 1.702, 5.951], [0.458, 9.579, 12.519], [3.217, 5.222, 8.144], [0.969, 8.95, 8.019], [6.674, 5.241, 5.144], [6.608, 7.783, 23.43], [10.336, 3.817, 14.964], [0.064, 6.044, 23.803], [1.91, 4.563, 18.633], [8.178, 9.374, 18.364], [9.435, 2.602, 20.222], [2.506, 9.541, 23.851], [5.311, 9.532, 23.8], [2.825, 4.285, 22.027], [0.105, 4.296, 21.84], [4.121, 9.507, 20.25], [7.054, 7.479, 18.689], [2.507, 6.035, 23.844], [8.081, 0.786, 22.039], [6.607, 0.784, 23.427], [7.753, 9.537, 23.856], [0.229, 4.101, 19.736], [0.112, 0.788, 21.843], [6.184, 8.0, 14.537], [0.057, 2.548, 23.794], [2.83, 0.786, 22.035], [2.013, 5.925, 16.274], [5.362, 7.778, 21.842], [8.083, 7.79, 22.046], [3.345, 6.044, 17.834], [4.049, 2.578, 20.232], [7.889, 8.406, 12.436], [5.354, 4.282, 21.834], [2.501, 2.54, 23.845], [4.677, 6.14, 16.086], [5.178, 0.788, 19.69], [4.554, 7.854, 17.875], [2.95, 2.677, 18.319], [0.113, 7.802, 21.851], [1.95, 2.7, 16.584], [8.077, 4.292, 22.034], [3.945, 6.035, 22.317], [7.748, 2.537, 23.845], [9.195, 6.04, 22.33], [1.357, 4.289, 23.423], [0.838, 4.339, 16.468], [5.36, 0.779, 21.839], [9.356, 9.493, 20.257], [5.31, 6.028, 23.795], [5.346, 7.986, 19.718], [9.231, 0.589, 18.113], [0.455, 7.98, 19.678], [8.494, 6.038, 18.271], [5.306, 2.536, 23.792], [2.027, 7.19, 18.886], [4.391, 4.171, 18.046], [1.363, 7.79, 23.433], [1.358, 0.789, 23.428], [4.504, 6.063, 20.009], [3.946, 9.536, 22.322], [7.753, 6.033, 23.854], [9.19, 2.541, 22.32], [7.26, 4.864, 19.205], [0.063, 9.548, 23.814], [3.941, 2.536, 22.316], [6.432, 2.293, 19.299], [6.549, 9.814, 19.484], [3.984, 0.964, 18.098], [6.208, 7.521, 16.479], [7.232, 9.268, 16.678], [6.603, 4.285, 23.422], [10.436, 0.765, 19.701], [9.199, 9.541, 22.334], [2.831, 7.788, 22.038], [5.561, 4.103, 19.716], [1.315, 2.246, 19.432], [9.796, 6.006, 20.094], [8.459, 0.654, 11.735], [2.578, 9.589, 17.174], [9.834, 7.986, 14.195], [9.623, 7.853, 18.139], [10.496, 1.498, 14.984], [1.468, 7.417, 11.045], [7.815, 2.455, 17.322], [7.372, 6.654, 10.372], [6.065, 4.354, 15.009], [1.224, 9.801, 19.243], [3.224, 6.742, 14.278], [9.838, 4.449, 17.892]]}, "structure_after_r2SCAN": {"cell_angstrom": [10.5, 10.5, 29.0], "elements": "O Si O O O O O O Si Si O O O Si O O O Si O O Si O O O Si Si O Si Si Si Si O O O O O O Si Si O Si O Si O O O O O Si Si O O O Si O O O Si O O Si O Si O O Si Si O O O O O Hf O O O Hf O O O O O O O O O Hf O Hf O O O O O O O Hf O O O O O Hf O Hf O O O Hf O Hf Hf Hf O O O Hf O Hf Hf O O O Hf Hf O Hf O Hf O O Hf O O O Hf O Hf Hf Hf O Hf O O Tl Tl Tl O Tl Tl Tl O Tl O Tl O", "tags": "110000110001111101010001101100011000100010010101110001001001010101101000212111222211222212122122111221111212222212121111211221222122111112122111111111111111", "positions_angstrom": [[9.556, 6.657, 11.689], [0.765, 1.182, 9.198], [7.84, 9.416, 5.611], [8.157, 5.403, 7.401], [1.144, 0.239, 5.858], [3.814, 4.537, 5.599], [7.433, 9.141, 10.11], [6.814, 1.027, 9.643], [5.002, 1.686, 6.134], [2.759, 5.348, 6.561], [5.724, 2.92, 5.388], [4.691, 1.635, 11.993], [4.844, 10.027, 10.185], [4.55, 0.015, 11.73], [7.725, 4.696, 11.789], [5.841, 6.834, 12.361], [7.448, 3.324, 8.909], [9.263, 5.089, 11.332], [1.737, 1.59, 7.98], [3.045, 10.154, 12.217], [8.158, 5.497, 5.773], [0.932, 2.723, 5.66], [3.029, 6.828, 5.98], [9.409, 4.909, 9.723], [8.376, 7.848, 10.86], [9.995, 9.21, 8.664], [9.767, 8.465, 10.084], [1.153, 3.05, 11.455], [6.322, 9.556, 6.177], [4.019, 7.942, 6.596], [8.679, 4.283, 8.451], [5.25, 5.644, 9.95], [0.064, 4.189, 11.916], [1.177, 5.092, 6.46], [6.14, 9.698, 7.795], [0.122, 8.522, 5.615], [1.175, 1.69, 12.4], [4.744, 5.787, 8.458], [5.435, 4.437, 5.842], [9.903, 0.354, 8.713], [6.308, 5.625, 11.277], [5.652, 0.36, 5.517], [0.051, 3.935, 6.238], [5.254, 4.353, 12.038], [9.838, 3.474, 7.633], [4.931, 2.976, 9.852], [8.956, 8.503, 7.651], [1.488, 0.182, 10.261], [1.509, 0.125, 11.91], [6.155, 2.372, 9.01], [4.578, 7.365, 8.032], [5.369, 8.294, 5.764], [9.338, 4.465, 5.284], [6.41, 8.238, 12.979], [8.583, 6.984, 5.373], [2.973, 9.179, 6.505], [0.503, 2.534, 10.045], [1.333, 9.26, 6.462], [5.412, 1.902, 7.679], [2.748, 3.47, 11.376], [9.041, 8.372, 6.029], [5.585, 9.62, 12.615], [1.845, 1.586, 6.36], [7.953, 6.336, 16.501], [5.596, 4.886, 7.404], [4.394, 3.155, 11.371], [6.291, 9.988, 9.388], [3.397, 1.702, 5.951], [0.472, 9.6, 12.518], [3.217, 5.222, 8.144], [0.969, 8.95, 8.019], [6.674, 5.241, 5.144], [6.928, 7.97, 23.487], [10.609, 3.984, 15.027], [0.384, 6.231, 23.86], [2.207, 4.734, 18.699], [8.478, 9.559, 18.387], [9.736, 2.789, 20.275], [2.826, 9.727, 23.907], [5.631, 9.719, 23.856], [3.145, 4.472, 22.083], [0.425, 4.483, 21.897], [4.434, 9.692, 20.306], [7.363, 7.67, 18.746], [2.827, 6.222, 23.901], [8.401, 0.973, 22.096], [6.927, 0.97, 23.483], [8.073, 9.724, 23.913], [0.529, 4.282, 19.799], [0.432, 0.974, 21.9], [6.408, 8.09, 14.56], [0.377, 2.734, 23.851], [3.151, 0.972, 22.092], [2.304, 6.052, 16.334], [5.682, 7.964, 21.898], [8.403, 7.977, 22.102], [3.636, 6.209, 17.888], [4.342, 2.759, 20.288], [7.956, 8.451, 12.404], [5.674, 4.469, 21.89], [2.821, 2.726, 23.902], [4.981, 6.287, 16.156], [5.479, 0.972, 19.747], [4.851, 8.035, 17.933], [3.24, 2.844, 18.382], [0.433, 7.988, 21.907], [2.19, 2.823, 16.674], [8.397, 4.478, 22.09], [4.265, 6.221, 22.374], [8.068, 2.724, 23.902], [9.515, 6.227, 22.386], [1.677, 4.476, 23.48], [1.112, 4.481, 16.534], [5.68, 0.966, 21.895], [9.64, 9.681, 20.302], [5.63, 6.215, 23.852], [5.651, 8.175, 19.769], [9.539, 0.773, 18.147], [0.749, 8.167, 19.729], [8.793, 6.228, 18.332], [5.626, 2.722, 23.849], [2.306, 7.369, 18.921], [4.678, 4.338, 18.106], [1.683, 7.977, 23.49], [1.678, 0.976, 23.485], [4.796, 6.25, 20.066], [4.266, 9.723, 22.379], [8.073, 6.22, 23.911], [9.511, 2.727, 22.377], [7.534, 5.067, 19.248], [0.383, 9.735, 23.871], [4.261, 2.723, 22.372], [6.732, 2.484, 19.368], [6.843, 10.008, 19.495], [4.294, 1.149, 18.146], [6.486, 7.694, 16.532], [7.53, 9.429, 16.697], [6.923, 4.471, 23.478], [10.727, 0.95, 19.757], [9.519, 9.727, 22.391], [3.152, 7.975, 22.095], [5.848, 4.291, 19.769], [1.61, 2.425, 19.503], [10.083, 6.193, 20.15], [8.479, 0.643, 11.829], [2.874, 9.761, 17.25], [9.892, 7.979, 14.213], [9.93, 8.039, 18.181], [10.814, 1.651, 15.067], [1.506, 7.415, 11.049], [8.105, 2.661, 17.414], [7.387, 6.663, 10.378], [6.589, 4.639, 14.966], [1.521, 9.988, 19.315], [3.507, 6.713, 14.298], [10.122, 4.624, 17.956]]}, "run_times": ["melt and quench of 2 cells with the learned potential PET-MAD, 64 runs (156 atoms): 1,839 to 5,260 s each on 4 vCPUs (AMD EPYC, Intel Xeon).", "r²SCAN relaxation, 122 runs (156 atoms): 89 to 1,435 s each on 16 vCPUs (AMD EPYC, Intel Xeon).", "HSE06 single point, 4 runs (156 atoms): 441 to 870 s each on 16 vCPUs (AMD EPYC, Intel Xeon)."]}